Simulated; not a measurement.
{"property": "capture of carriers at a defect's level", "host": "wurtzite GaN", "formula": "GaN", "space_group": "P6_3mc", "defect": "Mg on a site of Ga next to a vacancy of Ga", "symbol": "Mg_Ga–v_Ga", "level": "(+1/0)", "series": ["Capture at the levels of Mg_Ga–v_Ga in wurtzite GaN", "Capture at the (+1/0) level of Mg_Ga in wurtzite GaN, alone and with a neighbouring defect", "Capture at the (+1/0) level of v_Ga in wurtzite GaN, alone and with a neighbouring defect"], "method": "Every value is calculated by DFT, and not measured, in our plane-wave PAW DFT code. Each is under its method's name: the screened hybrid HSE06; DD-r²SCAN, which is r²SCAN with a share of 1/ε∞ = 0.184 of unscreened exact exchange; the middle-range hybrid HISS; or plain r²SCAN, whose gap is too narrow. The cell has 156 sites, on r²SCAN's lattice, with one mean-value k-point and smooth cutoffs centred on 480 eV (HSE06 and HISS) and 510 eV (DD-r²SCAN and r²SCAN). Each charge's start came from a search of many sites, shapes and spins in r²SCAN and HSE06, on an earlier build. HSE06 relaxed those starts. To find two states that a downhill path joins, one charge's structure is then given the other charge and relaxed. Each method relaxed both states at those spins, and followed each along the line through the minima, with closed shells kept unpolarised. Lower electronic states were searched for at both minima's structures, and not at the other points. The points take a looser SCF tolerance than the default, which moved a test's energy by under 0.2 meV. Where the carrier leaves its orbital on the defect, the difference of the two curves is extended as a straight line. Levels have Kumagai and Oba's correction (Phys. Rev. B 89, 195205), and count from that method's own band edges. The ions beyond the cell are added, as a second vibration that a point charge displaces, to the relaxation energies, Huang–Rhys factors, light, barriers and cross-sections. Cross-sections follow Alkauskas, Yan and Van de Walle (Phys. Rev. B 90, 075202), on each method's anharmonic curves. All take HSE06's electron–phonon coupling with the bands within 26 meV of the edge, uncorrected for the cell's charge, and a point charge's Sommerfeld factor at HSE06's harmonic mean mass. That analysis is by our own code. There is no spin–orbit coupling, dispersion term, vibrational entropy or narrowing of the gap by vibrations.", "lab_check": {"result": "This kind missed most of the marks that were set before it was compared with measurements. Only its levels passed. The figures are HSE06's, mostly for Si, Ge and GaN, and no gate oxide or silicon nitride was checked.", "levels": "Passed in HSE06 and DD-r²SCAN, and missed in the other two. 55 of 57 were found, and missed by 0.13 eV on average (10% of the gap), and by up to 0.67. DD-r²SCAN's missed by 0.13, HISS's by 0.18 and r²SCAN's by 0.28. Differences within a host missed by 0.14 eV, which is 90% of their mean size, though those over 0.2 eV had the right sign in 93% of pairs. The only three in oxides (Ga₂O₃ and ZnO) were all about 0.4 eV too shallow (34 to 71% of their depth). HSE06's gaps of GaN and AlN are 8% too narrow, and the other hybrids' 5 to 16% too wide. Oxides' gaps may be further off.", "relaxation_energies": "Missed. 20 were too large by 0.17 eV on average (53% of the measured mean), as an offset and not a factor, and the other hybrids' were larger still. In GaN about 0.07 eV of that comes from how the measured ones are defined. Changes within a host were good to 28%, and those over 0.1 eV had the right sign in 96% of pairs. Ten phonon energies were 37% too low, largely as they leave out the ions beyond the cell.", "light": "Missed. All 16 energies were too low, by 0.45 eV on average (17%; DD-r²SCAN's missed by 12% and HISS's by 11%) and by up to 1.3 in ZnO, though changes over 0.2 eV within a host all had the right sign. Ten widths in GaN were within 11% on average, but their order was unreliable.", "cross_sections": "Missed badly. 30 of 44 got a value. The 16 that release under three times their relaxation energy were off by a median factor of 10, and by up to 10⁵. The other 14 were off by a median factor of about 6,000, and by up to 10¹⁰ or more, nearly all too low, as were all 7 at attractive centres.", "barriers": "Missed. The cross-sections' own had a value for only 11, which missed by 0.02 eV on average, or as much as their size. Of the 16 classical barriers on the curves, 8 were under 0.1 eV, and the rest were 0.12 to 2.3 eV. So a high barrier or a small cross-section here doesn't show that the real capture is slow."}, "known_error": "A random sample, of 69 levels of 25 defects, was repeated in HSE06 in a cell about twice as large, at one k-point. In gaps over 2 eV the levels moved by 0.3% of the gap on average, the relaxation energies by 1.5% of their mean and the barriers by 5% of theirs. In narrower gaps those were 1.3%, 7% and 27%, the last mostly in a few cases. Cross-sections typically moved under twofold, but at worst by over 10⁵ (in Ge). By the later, fuller set of those repeats, about one in nine distances between the minima, and one in seven Huang–Rhys factors, moved by 10% or more. Searching 26 crossings in all coordinates changed their barriers by about 20% of their mean, and lowered 5 by over 0.1 eV. In a small cell, VASP's HSE06 repeated 172 sums of the two relaxation energies to 0.3% of their mean in the wider gaps, and to 0.5% in the narrower. In one more it ended in another electronic state, and was 55% higher. A barrier that rests on an extended curve is rough. Searching 61 defects again, with three times the random moves, found a lower state at 7 of their 183 stable charges (4%).", "definitions": "Q is the mass-weighted distance along the straight line from the higher charge's minimum (x = 0) to the lower's (x = 1). A charge's relaxation energy is its energy at the other's structure above its own minimum. Its phonon energy is from the cell's curvature along Q about that minimum, and its Huang–Rhys factor counts the phonons in its relaxation. A barrier on the curves is the least classical energy at which the two states meet, with the carrier at its band's edge. Tunnelling or a crossing off the line can make a real activation energy far lower, and a repulsive centre's field adds to it. Marcus's is (released − λ)²/4λ, for the mean relaxation energy λ, where the two are within twofold. A capture is inverted if it releases more than the final charge's relaxation energy. Light's energies are vertical ones, between the level and that band's edge. They're given where they lie in the gap and both charges keep the carrier on the defect, and don't show that it glows. A width is at half height, for a Gaussian. It takes one vibration along the line for all those in the cell, and so is narrower than they would give wherever soft and stiff ones both take part. A cross-section is for direct capture by many phonons alone, into one final structure, and is the coefficient over √(3kT/m), with the density-of-states mass. It leaves out capture through excited or hydrogen-like states, other vibrations, Auger capture and light, so a real one can be far larger. The carrier is taken to be in its band, though many oxides trap holes by themselves. A host's atom between the sites, with an empty site beside it, has sometimes just swung aside by about 1 Å, with its bonds whole. A small v is a vacancy.", "notes_with_values_in_HSE06_unless_they_name_another_method": ["Some of these results are doubtful; see the notes after them."], "band_gap_eV": {"HSE06": 3.21, "DD-r²SCAN": 3.69, "HISS": 4.06, "r²SCAN": 2.36}, "level_above_valence_band_eV": {"HSE06": 1.07, "DD-r²SCAN": 1.36, "HISS": 1.51, "r²SCAN": 0.6}, "distance_between_the_minima_u½Å": {"HSE06": 1.86, "DD-r²SCAN": 1.87, "HISS": 1.89, "r²SCAN": 1.54}, "longest_move_of_an_atom_Å": {"HSE06": 0.14, "DD-r²SCAN": 0.13, "HISS": 0.12, "r²SCAN": 0.11}, "part_of_each_relaxation_energy_from_ions_beyond_the_cell_eV": 0.14, "states": [{"charge": 1, "net_spin_μB": 1, "structure_in_HSE06": "One N lies between the sites, with 1 N at 1.23 Å and 2 Ga at 2.10 to 2.11 Å. One N lies between the sites, with 1 N at 1.23 Å and 2 Ga at 2.09 to 2.10 Å. One Mg lies on a 4-fold site of Ga, with 3 N at 1.98 to 1.99 Å. A 4-fold site of Ga is empty, 1.70 Å from the N, 1.69 Å from the N and 3.30 Å from the Mg. A 4-fold site of N is empty, 1.06 Å from the N, 2.23 Å from the N and 2.11 Å from the Mg. A 4-fold site of N is empty, 2.28 Å from the N, 1.10 Å from the N and 5.05 Å from the Mg.", "relaxation_energy_eV": {"HSE06": 0.54, "DD-r²SCAN": 0.61, "HISS": 0.73, "r²SCAN": 0.38}, "phonon_energy_meV": {"HSE06": 34, "DD-r²SCAN": 35, "HISS": 37, "r²SCAN": 30}, "Huang_Rhys_factor": {"HSE06": 13.0, "DD-r²SCAN": 15.0, "HISS": 17.0, "r²SCAN": 9.3}}, {"charge": 0, "net_spin_μB": 0, "structure_in_HSE06": "One N lies between the sites, with 1 N at 1.23 Å and 2 Ga at 2.09 to 2.10 Å. One N lies between the sites, with 1 N at 1.23 Å and 2 Ga at 2.09 to 2.10 Å. One Mg lies on a 4-fold site of Ga, with 3 N at 1.98 to 2.01 Å. A 4-fold site of Ga is empty, 1.71 Å from the N, 1.69 Å from the N and 3.27 Å from the Mg. A 4-fold site of N is empty, 1.06 Å from the N, 2.23 Å from the N and 2.09 Å from the Mg. A 4-fold site of N is empty, 2.28 Å from the N, 1.10 Å from the N and 5.01 Å from the Mg.", "relaxation_energy_eV": {"HSE06": 0.68, "DD-r²SCAN": 0.7, "HISS": 0.76, "r²SCAN": 0.5}, "phonon_energy_meV": {"HSE06": 37, "DD-r²SCAN": 37, "HISS": 39, "r²SCAN": 36}, "Huang_Rhys_factor": {"HSE06": 16.0, "DD-r²SCAN": 17.0, "HISS": 17.0, "r²SCAN": 12.0}}], "electron_capture": {"reaction": "Mg_Ga–v_Ga(+1) + e⁻ → Mg_Ga–v_Ga(0)", "centre": "attractive", "energy_released_eV": {"HSE06": 2.14, "DD-r²SCAN": 2.34, "HISS": 2.55, "r²SCAN": 1.76}, "Marcus's_barrier_eV": {"HSE06": 0.96, "DD-r²SCAN": 1.08, "HISS": 1.09, "r²SCAN": 0.99}, "emitted_light_eV": {"HSE06": 1.46, "DD-r²SCAN": 1.63, "HISS": 1.79, "r²SCAN": 1.26}, "its_width_at_0_K_eV": {"HSE06": 0.43, "DD-r²SCAN": 0.43, "HISS": 0.45, "r²SCAN": 0.39}, "absorbed_light_that_frees_the_carrier_eV": {"HSE06": 2.68, "DD-r²SCAN": 2.95, "HISS": 3.28, "r²SCAN": 2.14}, "doubts_on_the_cross_section": "In HSE06 the capture releases over three times its relaxation energy, where one vibration gives far too little, and other routes usually take over. With the coupling at Mg_Ga–v_Ga(+1) instead, HSE06 gives 4.7e-23 cm². An attractive centre often captures much faster through its hydrogen-like states.", "direct_multiphonon_cross_section_at_300_K_cm²": {"HSE06": 1.1e-24, "DD-r²SCAN": "under 1e-24", "HISS": "under 1e-24", "r²SCAN": 8.1e-24}, "in_HSE06": {"coupling_eV_per_u½Å": 0.0004, "coupling_taken_at": "Mg_Ga–v_Ga(0)", "Sommerfeld_factor_at_300_K": 7.4, "coefficient_at_300_K_cm³_per_s": 2.7e-17, "cross_section_cm²": {"150 K": "under 1e-24", "450 K": 8.9e-24}}}, "hole_capture": {"reaction": "Mg_Ga–v_Ga(0) + h⁺ → Mg_Ga–v_Ga(+1)", "centre": "neutral", "energy_released_eV": {"HSE06": 1.07, "DD-r²SCAN": 1.36, "HISS": 1.51, "r²SCAN": 0.6}, "barrier_rests_on_an_extended_curve_in": "DD-r²SCAN, HISS and r²SCAN", "barrier_on_the_curves_eV": {"HSE06": "not found, as the level stops moving", "DD-r²SCAN": "0.2 to 0.4, by where the extension begins", "r²SCAN": 0.04}, "Marcus's_barrier_eV": {"HSE06": 0.09, "DD-r²SCAN": 0.19, "HISS": 0.2, "r²SCAN": 0.01}, "emitted_light_eV": {"HSE06": 0.53, "DD-r²SCAN": 0.75, "HISS": 0.78, "r²SCAN": 0.22}, "its_width_at_0_K_eV": {"HSE06": 0.32, "HISS": 0.43}, "absorbed_light_that_frees_the_carrier_eV": {"HSE06": 1.75, "DD-r²SCAN": 2.06, "HISS": 2.27, "r²SCAN": 1.11}, "direct_multiphonon_cross_section_at_300_K_cm²": {"HISS": 9.3e-17, "r²SCAN": 5.8e-15}, "in_HSE06": {"coupling_eV_per_u½Å": 0.035, "coupling_taken_at": "Mg_Ga–v_Ga(+1)", "Sommerfeld_factor_at_300_K": 1.0}}, "agreement_between_methods": {"the_level_lies": {"in the gap's lower half": "HSE06, DD-r²SCAN, HISS and r²SCAN"}, "the_lower_barrier_on_the_curves_is": {"the hole's": "HISS and r²SCAN"}, "the_electron's_capture_is": {"inverted": "HSE06, DD-r²SCAN, HISS and r²SCAN"}, "the_hole's_capture_is": {"inverted": "HSE06, DD-r²SCAN, HISS and r²SCAN"}, "range_of_λ_among_the_hybrids_as_percent_of_its_mean": 20}, "atoms_in_HSE06": {"orbital_that_takes_the_carrier": "By Löwdin's projections at x = 0.5 and one k-point, which can make like atoms differ, it has 68% on N7 (mostly p) and 8% on N6 (mostly p), and 9% on the half of the atoms that is furthest from the defect.", "bonds_and_near_distances_that_change_most_Å_from_+1_to_0": ["N1–N7 3.433 → 3.310", "N7–N2 3.428 → 3.306", "Ga8–N7 1.944 → 1.860", "Ga6–N7 1.942 → 1.871", "N7–Ga7 1.922 → 1.855", "Ga8–N8 1.925 → 1.973", "N1–N6 3.255 → 3.301", "Ga7–N9 1.947 → 1.984", "Ga6–N10 1.938 → 1.976"], "shortest_distances_between_a_vacancy's_neighbours_Å": ["N–N 1.23 → 1.23 (3.18 in the perfect crystal)", "N–N 3.25 → 3.29 (3.18 in the perfect crystal)", "N–N 3.26 → 3.30 (3.18 in the perfect crystal)", "N–N 3.43 → 3.31 (3.18 in the perfect crystal)", "N–N 3.43 → 3.31 (3.18 in the perfect crystal)", "N–N 3.45 → 3.41 (3.18 in the perfect crystal)"], "columns": "atom | place at x = 0, in Å from the defect's middle | move to x = 1, in Å | moments at x = 0 and 1, in μB | Bader charges likewise", "nearest_atoms": ["N1 | -0.53 0.21 -0.41 | -0.01 0.00 0.00 | 0.00 0.00 | -0.61 -0.60", "N2 | 0.09 1.28 -0.41 | -0.01 0.00 0.00 | 0.00 0.00 | -0.58 -0.58", "Mg1 | -0.66 -2.79 0.58 | 0.03 0.02 -0.01 | 0.00 0.00 | 1.68 1.68", "N3 | 0.99 -3.59 -0.17 | 0.01 -0.01 0.00 | 0.00 0.00 | -1.82 -1.83", "N4 | -0.69 -2.62 2.55 | 0.00 0.00 0.00 | 0.00 0.00 | -1.82 -1.82", "N5 | -2.35 -3.55 -0.15 | 0.01 0.01 0.00 | 0.00 0.00 | -1.82 -1.82", "N6 | 0.90 0.12 2.51 | -0.02 0.01 0.06 | 0.04 0.00 | -1.65 -1.66", "Ga1 | 0.88 1.87 -2.26 | 0.01 -0.02 0.01 | 0.00 0.00 | 1.66 1.66", "Ga2 | -0.63 -0.75 -2.28 | 0.02 0.00 0.00 | 0.00 0.00 | 1.65 1.65", "Ga3 | -0.88 2.87 0.56 | 0.00 -0.01 0.00 | 0.00 0.00 | 1.65 1.64", "Ga4 | -2.39 0.28 0.57 | 0.00 0.00 0.00 | 0.00 0.00 | 1.64 1.63", "N7 | 2.71 -0.93 -0.24 | -0.12 0.06 0.03 | 0.75 0.00 | -1.22 -1.67", "Ga5 | 2.81 3.05 0.65 | 0.00 -0.02 -0.01 | 0.00 0.00 | 1.60 1.60", "N8 | 0.97 0.08 -2.87 | 0.01 -0.01 -0.01 | 0.01 0.00 | -1.68 -1.69", "Ga6 | 2.51 -2.69 0.54 | 0.01 0.10 -0.05 | 0.02 0.00 | 1.70 1.69", "N9 | 4.09 1.95 -0.14 | 0.01 -0.01 0.00 | 0.00 0.00 | -1.67 -1.67", "Ga7 | 4.11 0.13 0.55 | -0.08 -0.06 -0.05 | 0.03 0.00 | 1.70 1.69", "Ga8 | 2.52 -0.82 -2.17 | 0.01 -0.01 0.11 | 0.03 0.00 | 1.70 1.69", "N10 | 2.50 -2.64 2.47 | 0.00 0.00 -0.01 | 0.00 0.00 | -1.68 -1.69"]}, "curves_in_HSE06": {"columns": "x | Q in u½Å | the cell's energy in eV above its own minimum, of Mg_Ga–v_Ga(+1) | of Mg_Ga–v_Ga(0). Brackets mark a point that the curve leaves out, as one charge's electrons are changing their state there or before it, and a dash one that wasn't obtained.", "points": ["-2.36 | -4.40 | 2.587 | (5.167)", "-1.72 | -3.20 | 1.392 | 3.567", "-1.12 | -2.08 | 0.597 | 2.271", "-0.55 | -1.02 | 0.144 | 1.250", "0.00 | 0.00 | 0.000 | 0.534", "0.25 | 0.47 | 0.029 | 0.303", "0.50 | 0.93 | 0.115 | 0.136", "0.75 | 1.40 | 0.247 | 0.034", "1.00 | 1.86 | 0.399 | 0.000", "1.51 | 2.80 | 0.707 | 0.143", "2.03 | 3.79 | (1.223) | 0.603", "2.57 | 4.78 | – | 1.401", "3.13 | 5.83 | – | 2.599"]}, "host_crystal": {"primitive_cell_Å": ["3.1839 0.0000 0.0000", "-1.5920 2.7574 0.0000", "0.0000 0.0000 5.1846"], "supercell_matrix": [[3, -1, 1], [-2, -3, 2], [1, -2, -2]], "nearest_image_Å": 12.6, "means_over_directions_in_r²SCAN": {"optical_permittivity": 5.43, "static_permittivity": 9.95, "mean_longitudinal_optical_phonon_meV": 91}, "masses_of_one_band_and_valley_in_HSE06": {"electron": {"density_of_states": 0.2, "harmonic_mean": 0.2}, "hole": {"density_of_states": 1.4, "harmonic_mean": 0.51}}}, "notes_on_the_results": {"notes_with_values_in_HSE06_unless_they_name_another_method": ["In r²SCAN the search's lowest Mg_Ga–v_Ga(0) had a net spin of 2 μB, but that method's values here are at HSE06's spin.", "In HSE06 the level stops moving along the line before it reaches the valence band. An excited state, which an extended curve may follow, or other motions could still take it there, so this doesn't show that holes are captured slowly.", "In HSE06 the carrier moves to other atoms on the way to the valence band, and the curves follow it. Its first orbital might still reach the band.", "In DD-r²SCAN the range of the hole's barrier includes an extension from a point at which two orbitals seem to mix, which tends to be too high.", "In DD-r²SCAN the curves leave out one or more points at or between the minima, from where the energy or slope breaks from their trend, so barriers beyond that are less sure."]}, "run_times": ["HSE06 relaxation and search for lower electronic states in our DFT code, 3 runs (155 atoms): 21 to 26 s each on one H100.", "HSE06 in our DFT code: both charges' relaxations, the points of both curves, and the searches for lower electronic states (155 atoms): 178 s on one H100.", "HSE06 relaxation of the perfect supercell, and band edges in the primitive cell, in our DFT code (156 atoms): 19 s on one H200.", "HSE06 electron–phonon couplings with the band edges in our DFT code (155 atoms): 129 s on one H100.", "DD-r²SCAN in our DFT code: both charges' relaxations, the points of both curves, and the searches for lower electronic states (155 atoms): 196 s on one H100.", "DD-r²SCAN relaxation of the perfect supercell, and band edges in the primitive cell, in our DFT code (156 atoms): 17 s on one H200.", "HISS in our DFT code: both charges' relaxations, the points of both curves, and the searches for lower electronic states (155 atoms): 222 s on one H100.", "HISS relaxation of the perfect supercell, and band edges in the primitive cell, in our DFT code (156 atoms): 28 s on one H200.", "r²SCAN in our DFT code: both charges' relaxations, the points of both curves, and the searches for lower electronic states (155 atoms): 937 s on 32 vCPUs (Intel Xeon 6975P-C).", "r²SCAN relaxation of the perfect supercell, and band edges in the primitive cell, in our DFT code (156 atoms): 12 s on one H200."]}